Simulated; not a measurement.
{"step": "HI* → H* + I*", "covered_by": "PF3*, 3 in the cell, or 2.9 a nm²", "face": "Ru(0001)", "about": "Part of a network of reactions for the thermal atomic layer deposition of Ru on itself. The slab was cut from the crystal at rev-vdW-DF2's lattice (a = 2.711, c = 4.276 Å), and is 6.4 Å thick, with its lowest 50% of atoms held. In rev-vdW-DF2's tests of this slab with Cl, CO and an adatom, a finer k-mesh than the energies' moved an energy of adsorption by up to 0.01 eV (0.5%), a wider cell (where the site was the same) by 0.01 eV (0.6%), and more held layers by 0.07 eV (3.3%), where the percentages are of those energies' mean size.", "method": "Plane-wave PAW DFT in our DFT code. rev-vdW-DF2 made the structures and vibrations, from starts that learned potentials proposed, and r²SCAN+rVV10, optB88-vdW and RPBE are single points on those structures. optB88-vdW is close kin to rev-vdW-DF2, so their agreement shows little. RPBE has no dispersion, so it binds large fragments too weakly, to the slab and to each other. A star marks what is adsorbed. Energies are electronic, with no zero-point energy unless they say so. PET-MAD ran with D3 dispersion. The slab is Ru64, with its lowest 32 atoms held, in a cell of 1.02 nm² by 22.5 Å, with a dipole correction. Its k-mesh is 2×2 shifted for structures and 3×3 shifted for energies, which are extrapolated from a Gaussian smearing of 0.2 eV. Each energy had a search for lower electronic states. rev-vdW-DF2's also tested for a magnet, and the other methods have spin only where it found one. In a bond or a structure the slab's atoms are marked (s) and the layer's (l), and z is from the slab's highest atom under the layer alone. Atoms count as bonded within 1.22 times the sum of their covalent radii plus 0.1 Å, and hollows of different stacking aren't told apart. Wavenumbers are with the slab held still, so by the reduced mass the stretch of a bond to one of its atoms is too low, by up to about half where that atom is much the lighter. The layer is held still too, so the stretch of a heavy atom's bond to one of its light atoms can be several times too low. The layer's copies are spectators, and whatever the equation names is added to them. Every structure has that same count, which stay whole on the slab but are arranged anew, and its energy is taken against the layer alone, as its own search arranged it, which needn't be the lowest way. What is added can squeeze the spectators into the rest of a small cell, which can cost more than on a wide face at this coverage. Only a metal atom that is added, bare or in a complex, may bond to spectators, and not if one of its ligands is their like. Any other bond to one counts as another species, and so as another step. Whether such a layer would form, or last at a process's temperature, isn't tested here. Each reactant and product is at its lowest found, in a cell of its own with the whole layer.", "the_layer_alone_in_rev-vdW-DF2": {"copies_by_their_bonds": {"P to 1 Ru": 3}}, "search": "The learned potential PET-MAD began 18 scans and 40 guesses with the bonds half made, tried tops in 112 further arrangements of the spectators, and refined the lowest. DFT tried 3 of its lowest paths, and a lower one may exist. Moves between sites, of the spectators too, are taken to be faster than the step.", "known_errors": ["Against 15 barriers of small molecules on Ru, Rh, Ir and NiAl, derived from measurements (three are those of functionals that match molecular beams, one of them RPBE), the mean absolute error was 0.41 eV (46% of the mean size) in rev-vdW-DF2, 0.50 (55%) in r²SCAN+rVV10, 0.35 (39%) in optB88-vdW and 0.16 (18%) in RPBE. On average rev-vdW-DF2 put the 7 from the gas 0.56 eV (77%) too low, the 5 splittings on the surface 0.29 eV (31%) too low and the 3 recombinations 0.28 eV (22%) too high. In rev-vdW-DF2, 29 differences between them of over 0.2 eV (0.87 on average) were 58% off, and 86% had the right sign. So rev-vdW-DF2 missed our pass mark (0.2 eV and 25%, with differences under 50% off and 85% right in sign). RPBE met it. Trends between faces are barely tested. No measured case had a halogen, a precursor or a large ligand, or was on Mo or a silicide.", "That check is of clean faces. Among spectators only two values were checked, water's binding among O on Ru and CO's barrier to burning among O on Rh (with 0.44 of a layer, against the measured 0.5), and the mean absolute error was 0.18 eV (20% of the mean size) in rev-vdW-DF2, 0.33 (37%) in r²SCAN+rVV10, 0.18 (21%) in optB88-vdW and 0.27 (30%) in RPBE. These are too few for a pass.", "A lower arrangement may exist. A fragment that is no step's reactant has seldom had such a start.", "Of 161 random states and tops on covered faces, a search twice as long from another seed found one lower by over 0.1 eV for 29 (18%), by 1.12 eV at most, and only a higher one for 25. It found one for 1 of the 2 that had none.", "In 14 random cases with no spin in the narrower cells, VASP's r²SCAN+rVV10 gave the saddles' heights over their two ends within 0.008 eV of this program's on average (1.0% of their mean size), and 0.04 eV at worst."], "outcome": "The top is a saddle that was converged on DFT's forces, with a negative curvature along its mode. DFT relaxations from its two sides gave the structures before and after it. Those could stop at 0.05 eV/Å, so either may be a shelf and no true minimum. The saddle's mode hardly changes the reacting I–H distance, so it's mainly another motion, such as a turn, a slide or an approach to the slab.", "top_above_the_reactants_eV": {"covered": {"rev-vdW-DF2": 0.03, "r²SCAN+rVV10": 0.03, "optB88-vdW": 0.04, "RPBE": 0.06, "range": "0.03 eV, of values near zero (0.01 eV without RPBE)"}}, "top_above_the_free_molecule_eV": {"covered": {"rev-vdW-DF2": -0.99, "r²SCAN+rVV10": -1.13, "optB88-vdW": -0.95, "RPBE": -0.12, "range": "1.01 eV, 127% of their mean size (0.18 eV without RPBE)", "signs": "agree"}}, "top_above_the_products_eV": {"covered": {"rev-vdW-DF2": 2.17, "r²SCAN+rVV10": 2.32, "optB88-vdW": 2.12, "RPBE": 2.16, "range": "0.20 eV, 9% of their mean size (0.20 eV without RPBE)"}}, "reaction_energy_eV": {"covered": {"rev-vdW-DF2": -2.14, "r²SCAN+rVV10": -2.3, "optB88-vdW": -2.07, "RPBE": -2.1, "range": "0.23 eV, 11% of their mean size (0.23 eV without RPBE)", "signs": "agree"}}, "rates": {"about": "By transition-state theory, at kT/h over the highest in free energy of the top and the two sides, with no tunnelling, diffusion or count of equivalent paths. Where two fragments meet, a constant is per site, and is to be multiplied by both coverages. The adsorbate's atoms vibrate harmonically on a rigid slab, with imaginary modes and those under 50 cm⁻¹ raised to that, which understates the entropy of what is loosely bound. They leave out the layer's own vibrations and the entropy of its arrangements.", "°C": [200, 300, 400], "forward": {"rev-vdW-DF2_zero_point_change_to_the_top_eV": -0.03, "rev-vdW-DF2_prefactor_over_the_top_at_300_°C_per_s": "4.7e+12", "log10_rate_constant_per_s": {"rev-vdW-DF2": [12.6, 12.6, 12.6], "r²SCAN+rVV10": [12.6, 12.7, 12.7], "optB88-vdW": [12.5, 12.5, 12.6], "RPBE": [12.3, 12.4, 12.4], "range": [0.3, 0.3, 0.3], "range_without_RPBE": [0.1, 0.2, 0.1]}}, "backward": {"rev-vdW-DF2_zero_point_change_to_the_top_eV": -0.04, "rev-vdW-DF2_prefactor_over_the_top_at_300_°C_per_s": "1.9e+13", "log10_rate_constant_per_s": {"rev-vdW-DF2": [-9.5, -5.5, -2.6], "r²SCAN+rVV10": [-11.1, -6.8, -3.8], "optB88-vdW": [-8.9, -5.0, -2.2], "RPBE": [-9.4, -5.4, -2.5], "range": [2.2, 1.8, 1.6], "range_without_RPBE": [2.2, 1.8, 1.6]}}, "from_the_gas": {"about": "Of an ideal gas that is trapped at every collision, and then either leaves or takes this step, on 15 sites a nm². It assumes a free way to where the path begins, which may be a ready hole in the layer, so the real chance may be orders of magnitude lower.", "collisions_per_site_and_s_at_10_Pa": [7100.0, 6500.0, 6000.0], "log10_chance_per_collision_if_the_way_in_is_free": {"rev-vdW-DF2": [0.0, 0.0, 0.0], "r²SCAN+rVV10": [0.0, 0.0, 0.0], "optB88-vdW": [0.0, 0.0, 0.0], "RPBE": [-1.5, -1.6, -1.6], "range": [1.5, 1.6, 1.6], "range_without_RPBE": [0.0, 0.0, 0.0]}}}, "in_rev-vdW-DF2": {"apart": {"HI*": "I to 2 Ru", "H*": "H to 3 Ru", "I*": "I to 3 Ru"}, "along_the_path": {"before": {"eV_against_the_top_on_the_structures_mesh": -0.02, "parting_I1–H2_Å": 1.69, "bonded": "I to 2 Ru"}, "top": {"eV_against_the_top_on_the_structures_mesh": 0.0, "parting_I1–H2_Å": 1.7, "bonded": "I to 2 Ru"}, "after": {"eV_against_the_top_on_the_structures_mesh": -2.01, "parting_I1–H2_Å": 3.18, "bonded": "I to 3 Ru; H to 3 Ru"}}, "at_the_top": {"bonds_to_the_slab_Å": {"I1–Ru(s)": [2.71, 2.72]}, "own_bonds_Å": {"I1–H2": 1.7}, "bader_charge_e": 0.23, "bader_charges_e": {"I1": 0.26, "H2": -0.04}, "work_function_eV": {"the_layer_alone": 5.68, "with_it": 5.2}, "wavenumbers_cm-1": "249i 63 66 113 360 1720", "to_the_nearest_spectators_Å": ["H2–F(l) 2.35", "I1–F(l) 3.63", "I1–P(l) 4.14"]}}, "notes": ["The clean face's top is no saddle."], "doubts": ["The barrier to getting through the layer from the gas has no estimate here, and may be what limits this step."], "run_times": ["a search for a fragment's layers with the learned potential PET-MAD (96 atoms): 1,696 s on 16 vCPUs (AMD EPYC).", "anneals by molecular dynamics, and relaxations with a learned potential, and not DFT (76 atoms): 89 s on one shared H100.", "relaxations with a learned potential, and not DFT (76 atoms): 2 s on one shared H100.", "rev-vdW-DF2 relaxation of a slab in our DFT code, 4 runs (76 atoms): 71 to 138 s each on 16 vCPUs (AMD EPYC).", "rev-vdW-DF2 single point on a slab in our DFT code, with a search for lower electronic states, 3 runs (76 to 78 atoms): 54 to 277 s each on 16 vCPUs (AMD EPYC, Intel Xeon).", "a search for a fragment's poses with the learned potential PET-MAD (66 atoms): 152 s on 16 vCPUs (AMD EPYC).", "a search for a step's saddles with the learned potential PET-MAD, 2 runs (66 to 78 atoms): 590 to 1,854 s each on 16 vCPUs (AMD EPYC, Intel Xeon).", "a search for a fragment's poses among spectators with the learned potential PET-MAD (78 atoms): 220 s on 16 vCPUs (AMD EPYC).", "rev-vdW-DF2 search for a saddle and its ends in our DFT code, with the learned potential PET-MAD choosing the steps (78 atoms): 1,226 s on 16 vCPUs (Intel Xeon).", "r²SCAN+rVV10 single point on a slab in our DFT code, with a search for lower electronic states, 2 runs (76 to 78 atoms): 126 to 158 s each on 16 vCPUs (AMD EPYC).", "optB88-vdW single point on a slab in our DFT code, with a search for lower electronic states, 2 runs (76 to 78 atoms): 47 to 67 s each on 16 vCPUs (AMD EPYC, Intel Xeon).", "RPBE single point on a slab in our DFT code, with a search for lower electronic states, 2 runs (76 to 78 atoms): 32 to 104 s each on 16 vCPUs (AMD EPYC, Intel Xeon).", "rev-vdW-DF2 force constants of an adsorbate by finite differences in our DFT code (78 atoms): 227 s on 16 vCPUs (Intel Xeon)."]}